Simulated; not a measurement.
{"material": "amorphous Y₂O₃ on GaN", "family": "amorphous insulators on GaN and silicon carbide", "design": {"channel": "GaN", "host": "Y", "guest": null, "share": 0.1, "nitrogen": 0}, "what": "one cell of amorphous Y₂O₃", "formula": "Y40O60", "method": "Quenched from the melt with the learned potential PET-MAD, which also gave the vibrations, and relaxed with its cell in r²SCAN (our DFT code). The gap with vibrations is from one snapshot, so its difference from the gap at rest is noisy. A gap is at Γ. It passes over one filled level for every 20 anions, and up to as many empty ones that are spread over fewer than ten atoms. The optical permittivity is from r²SCAN in VASP.", "check_against_measurements": {"summary": "Barriers for holes were compared with 18 photoemission values from three groups, mostly of simple oxides on GaN. A change of insulator within one group's values was 0.63 eV off, against 1.03 eV for predicting no change, but among the metal oxides alone it was hardly better than predicting no change. Barriers for electrons failed the same check (1.6 eV off, no better than no change), and oxynitrides, the interface's own dipole and the other properties are unchecked.", "properties": {"barrier for holes": {"bar": "missed, with an error in a change of 0.63 eV, where 0.5 was allowed and predicting no change gives 1.03", "least_change_taken_as_resolved": "0.65 eV"}}, "failed": {"barrier for electrons": "an error in a change of 1.63 eV, against a bar of 0.50 and 1.60 for predicting no change"}}, "caveats": ["The hybrid's gaps of these glasses can miss those of real films by about 2 eV either way. Silica's is 9.9 eV against a measured 8.9 (Afanas'ev and Stesmans, 2000), and MgO's barriers on GaN are 2.3 eV for holes and 0.1 for electrons, against a measured 1.2 and 2.8 (Supardan and colleagues, 2019)."], "caution": "Some of these results are doubtful; see the notes after them.", "quench_ps": 13.8, "partly_crystallised": false, "density_g_cm3": 4.989, "optical_permittivity_zz": 3.815, "gap_ev": {"r2scan": 4.131, "hse06": 5.099, "dielectric_dependent_pbe0": 5.938, "dielectric_dependent_pbe0_with_vibrations": 5.584}, "cations": {"Y": {"anions_around": 6.075, "median_bond_angstrom": 2.281}}, "largest_force_left_ev_angstrom": 0.052, "structure_from_learned_potential": {"lattice_angstrom": [[11.464, 0.0, 0.0], [0.0, 11.464, 0.0], [0.0, 0.0, 11.464]], "sites_fractional": [["Y", 0.5788, 0.3048, 0.0534], ["O", 0.3996, 0.8914, 0.0703], ["O", 0.1675, 0.844, 0.9199], ["Y", 0.7287, 0.2408, 0.5519], ["Y", 0.0913, 0.2156, 0.6851], ["Y", 0.6153, 0.1292, 0.3157], ["Y", 0.5579, 0.4708, 0.7792], ["Y", 0.0253, 0.7084, 0.5866], ["O", 0.5884, 0.8365, 0.598], ["O", 0.9124, 0.4191, 0.0083], ["O", 0.376, 0.5029, 0.7904], ["Y", 0.1584, 0.2333, 0.1805], ["O", 0.1718, 0.6235, 0.2329], ["Y", 0.4573, 0.9612, 0.5032], ["O", 0.0875, 0.8805, 0.6492], ["Y", 0.2298, 0.6384, 0.8619], ["Y", 0.1548, 0.9629, 0.4854], ["O", 0.8342, 0.6222, 0.8653], ["Y", 0.4556, 0.7036, 0.6514], ["Y", 0.9725, 0.7548, 0.9467], ["O", 0.6086, 0.6936, 0.0877], ["O", 0.5986, 0.558, 0.6078], ["Y", 0.0858, 0.0116, 0.9979], ["O", 0.3446, 0.6481, 0.0263], ["Y", 0.352, 0.0113, 0.2233], ["Y", 0.745, 0.5643, 0.0329], ["O", 0.2735, 0.3444, 0.2968], ["O", 0.6302, 0.3101, 0.7023], ["Y", 0.9854, 0.4894, 0.8436], ["Y", 0.9083, 0.0628, 0.352], ["Y", 0.2491, 0.9238, 0.7521], ["O", 0.3283, 0.8282, 0.2858], ["Y", 0.7617, 0.4853, 0.3477], ["O", 0.6228, 0.3222, 0.4023], ["Y", 0.8663, 0.2718, 0.1266], ["Y", 0.3204, 0.4918, 0.1754], ["O", 0.0976, 0.0657, 0.8087], ["Y", 0.2551, 0.4464, 0.634], ["O", 0.357, 0.7684, 0.7969], ["O", 0.1479, 0.3127, 0.5319], ["Y", 0.2963, 0.2217, 0.4393], ["O", 0.8549, 0.3693, 0.4738], ["O", 0.8924, 0.6669, 0.1051], ["O", 0.0041, 0.0795, 0.5417], ["O", 0.7543, 0.0877, 0.4443], ["Y", 0.4925, 0.7621, 0.9533], ["Y", 0.5211, 0.7379, 0.2506], ["O", 0.3241, 0.8272, 0.5498], ["O", 0.582, 0.6674, 0.8131], ["O", 0.9077, 0.9462, 0.9347], ["O", 0.1269, 0.5599, 0.5214], ["O", 0.4316, 0.4099, 0.0536], ["Y", 0.7594, 0.0101, 0.0382], ["O", 0.0461, 0.6661, 0.7704], ["O", 0.7956, 0.8641, 0.7206], ["Y", 0.7432, 0.6856, 0.7096], ["Y", 0.2609, 0.6825, 0.4092], ["O", 0.1835, 0.3895, 0.0685], ["O", 0.7219, 0.4097, 0.1719], ["O", 0.7804, 0.1098, 0.2109], ["O", 0.1886, 0.0865, 0.3246], ["O", 0.4205, 0.5844, 0.3138], ["O", 0.4226, 0.0148, 0.7842], ["O", 0.9364, 0.5588, 0.3155], ["O", 0.0952, 0.6167, 0.9943], ["O", 0.0054, 0.3368, 0.2489], ["Y", 0.7228, 0.8133, 0.4465], ["O", 0.1629, 0.4587, 0.808], ["Y", 0.2314, 0.7732, 0.1108], ["Y", 0.0287, 0.42, 0.4246], ["O", 0.9419, 0.3259, 0.7497], ["Y", 0.6405, 0.9781, 0.7337], ["O", 0.5751, 0.9033, 0.3457], ["Y", 0.4387, 0.1956, 0.7001], ["O", 0.2889, 0.0706, 0.5767], ["O", 0.7466, 0.1893, 0.99], ["O", 0.6706, 0.4193, 0.922], ["Y", 0.5003, 0.4733, 0.4628], ["O", 0.0961, 0.7915, 0.4179], ["O", 0.842, 0.692, 0.5454], ["Y", 0.9775, 0.7497, 0.2669], ["O", 0.2645, 0.2628, 0.7491], ["O", 0.6119, 0.9495, 0.9307], ["O", 0.4024, 0.337, 0.5561], ["O", 0.0587, 0.858, 0.1294], ["Y", 0.3009, 0.3569, 0.9139], ["O", 0.8652, 0.8834, 0.3379], ["O", 0.262, 0.1012, 0.0664], ["Y", 0.444, 0.0574, 0.9696], ["O", 0.3615, 0.5806, 0.5439], ["O", 0.5632, 0.0919, 0.595], ["Y", 0.9369, 0.9869, 0.7213], ["O", 0.7848, 0.1126, 0.7245], ["O", 0.6586, 0.6524, 0.3592], ["O", 0.4695, 0.238, 0.8939], ["Y", 0.0301, 0.5108, 0.137], ["O", 0.5274, 0.1269, 0.1367], ["O", 0.4326, 0.1008, 0.3693], ["Y", 0.776, 0.2758, 0.8272], ["O", 0.0025, 0.1379, 0.111]]}, "structure_after_r2scan": {"lattice_angstrom": [[11.538, -0.049, -0.08], [-0.049, 11.267, 0.112], [-0.08, 0.112, 11.564]], "sites_fractional": [["Y", 0.5794, 0.3069, 0.0527], ["O", 0.4068, 0.8893, 0.0748], ["O", 0.1693, 0.8451, 0.9192], ["Y", 0.7216, 0.2381, 0.5545], ["Y", 0.09, 0.2221, 0.6871], ["Y", 0.6164, 0.1261, 0.313], ["Y", 0.5546, 0.4672, 0.7824], ["Y", 0.0238, 0.707, 0.5844], ["O", 0.5875, 0.8348, 0.5989], ["O", 0.9106, 0.4208, 0.0112], ["O", 0.3745, 0.5097, 0.7884], ["Y", 0.1558, 0.2311, 0.1802], ["O", 0.1697, 0.6249, 0.2312], ["Y", 0.4595, 0.9622, 0.5037], ["O", 0.0899, 0.8804, 0.6466], ["Y", 0.2275, 0.6408, 0.8621], ["Y", 0.1585, 0.964, 0.4852], ["O", 0.8371, 0.6231, 0.8668], ["Y", 0.4527, 0.7026, 0.6564], ["Y", 0.9725, 0.7556, 0.9441], ["O", 0.6082, 0.691, 0.0905], ["O", 0.5962, 0.5602, 0.6147], ["Y", 0.087, 0.0147, 0.9922], ["O", 0.3417, 0.6482, 0.027], ["Y", 0.3538, 0.0151, 0.2231], ["Y", 0.747, 0.5654, 0.0313], ["O", 0.2706, 0.3451, 0.2942], ["O", 0.6312, 0.3094, 0.7052], ["Y", 0.9881, 0.4894, 0.8483], ["Y", 0.9029, 0.0609, 0.3639], ["Y", 0.2492, 0.9279, 0.7517], ["O", 0.3269, 0.8299, 0.2838], ["Y", 0.7597, 0.4788, 0.3455], ["O", 0.6232, 0.3267, 0.4035], ["Y", 0.8655, 0.2697, 0.1272], ["Y", 0.3202, 0.4918, 0.1731], ["O", 0.0983, 0.0655, 0.8036], ["Y", 0.2573, 0.4478, 0.6334], ["O", 0.3568, 0.771, 0.7983], ["O", 0.1504, 0.3119, 0.5311], ["Y", 0.2991, 0.2253, 0.4387], ["O", 0.8556, 0.3627, 0.473], ["O", 0.8937, 0.6703, 0.1035], ["O", 0.003, 0.079, 0.5399], ["O", 0.7489, 0.0832, 0.4479], ["Y", 0.4922, 0.7593, 0.9545], ["Y", 0.518, 0.7402, 0.2475], ["O", 0.3237, 0.8288, 0.5472], ["O", 0.5839, 0.6675, 0.8176], ["O", 0.9081, 0.9468, 0.9301], ["O", 0.1268, 0.5599, 0.521], ["O", 0.4301, 0.4094, 0.0536], ["Y", 0.7654, 0.0061, 0.038], ["O", 0.0461, 0.6671, 0.7686], ["O", 0.7967, 0.8626, 0.7155], ["Y", 0.7423, 0.6806, 0.7106], ["Y", 0.2596, 0.6834, 0.4071], ["O", 0.1826, 0.3896, 0.0668], ["O", 0.7214, 0.4072, 0.1699], ["O", 0.7831, 0.1056, 0.2132], ["O", 0.1933, 0.0875, 0.325], ["O", 0.4157, 0.587, 0.3119], ["O", 0.4227, 0.0158, 0.7885], ["O", 0.9347, 0.5579, 0.3139], ["O", 0.0936, 0.6151, 0.9927], ["O", 0.0048, 0.3316, 0.2507], ["Y", 0.7193, 0.8058, 0.4485], ["O", 0.163, 0.4566, 0.8064], ["Y", 0.2316, 0.7759, 0.1095], ["Y", 0.0272, 0.4178, 0.4239], ["O", 0.942, 0.3266, 0.754], ["Y", 0.6432, 0.9755, 0.7355], ["O", 0.5743, 0.904, 0.3457], ["Y", 0.4378, 0.1956, 0.7004], ["O", 0.2946, 0.0717, 0.5771], ["O", 0.7445, 0.1872, 0.9913], ["O", 0.6722, 0.4199, 0.9212], ["Y", 0.5039, 0.483, 0.4626], ["O", 0.0955, 0.7934, 0.4167], ["O", 0.8399, 0.6856, 0.5477], ["Y", 0.9781, 0.7521, 0.2657], ["O", 0.2656, 0.2631, 0.749], ["O", 0.6152, 0.9492, 0.9321], ["O", 0.4045, 0.3399, 0.5567], ["O", 0.0605, 0.8614, 0.1267], ["Y", 0.3002, 0.355, 0.915], ["O", 0.8624, 0.8777, 0.3433], ["O", 0.2625, 0.1012, 0.065], ["Y", 0.4484, 0.0561, 0.9709], ["O", 0.3631, 0.5831, 0.541], ["O", 0.5637, 0.0925, 0.5993], ["Y", 0.9381, 0.9864, 0.7156], ["O", 0.786, 0.1129, 0.723], ["O", 0.6497, 0.6431, 0.3641], ["O", 0.4708, 0.2427, 0.8924], ["Y", 0.0299, 0.5112, 0.1384], ["O", 0.5261, 0.1285, 0.1376], ["O", 0.4352, 0.1044, 0.369], ["Y", 0.7763, 0.275, 0.8285], ["O", 0.0029, 0.1439, 0.0956]]}, "notes_on_the_results": {"known_limit": "Against 12 measured cases on GaN and SiC, ten of this method's conduction edges were within about 0.8 eV, as often high as low. MgO's was about 3 eV too low, and that of an oxide of Al and Ti 1.5 eV too high. So a change in the barrier for electrons between insulators was no better than predicting none. "}, "run_times": ["r²SCAN and HSE06 on the channel's crystal in our DFT code (4 atoms): 11 s on 16 vCPUs (Intel Xeon).", "melt, quench and vibrations of the glass with PET-MAD, 6 runs (100 atoms): 794 to 1,457 s each on 4 vCPUs (AMD EPYC, Intel Xeon).", "r²SCAN relaxation of the glass in our DFT code, 6 runs (100 atoms): 71 to 793 s each on 16 vCPUs (AMD EPYC, Intel Xeon).", "levels of the glass in our DFT code, once with HSE06 and twice with dielectric-dependent PBE0, 6 runs (100 atoms): 268 to 374 s each on 16 vCPUs (AMD EPYC, Intel Xeon).", "melt and quench of the insulator on the channel with PET-MAD, 10 runs (282 atoms): 665 to 1,709 s each on 16 vCPUs (AMD EPYC, Intel Xeon).", "r²SCAN relaxation of the stack in our DFT code, 10 runs (372 atoms): 448 to 939 s each on 16 vCPUs (AMD EPYC, Intel Xeon)."]}